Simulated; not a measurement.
{"formula": "Mo3Os", "space_group": "Pm-3n", "property": "phonon-limited electrical resistivity", "method": {"name": "Harmonic phonons and their coupling to the electrons by linear response in PBEsol, with spin–orbit coupling, and then the Boltzmann equation, whose result our own script scales to the converged plasma energy", "program": "dft", "known_error": "In our tests on 16 heavy metals it gave 0.6 to 1.3 times the measured resistivities, and typically 0.85 times."}, "notes": ["The mesh of phonons stands for a supercell 15 Å wide. The electrons' smearing of 0.4 eV, with which the phonons were calculated, can hide a weak charge-density wave. For the sums over the Fermi surface, the phonons and their coupling were interpolated onto a much denser mesh.", "In our tests on 19 superconductors, which were without spin–orbit coupling, λ in PBEsol missed the value inferred from experiment by a factor of 1.4 on average.", "It's in PBEsol since we don't run r²SCAN's linear response with spin–orbit coupling."], "caution": "Some of these results are doubtful; see the notes after them.", "values": {"resistivity_300K_microohm_cm": 74, "resistivity_rise_300K_percent_per_K": 0.36, "resistivity_77K_microohm_cm": 13, "resistivity_of_8nm_wire_along_best_of_three_axes_300K_microohm_cm": 81, "current_weighted_mean_free_path_300K_nm": 1.3, "drude_lifetime_300K_fs": 3.0, "electronic_thermal_conductivity_by_wiedemann_franz_300K_W_per_m_K": 9.8, "plasma_energy_eV": 4.6, "root_mean_square_fermi_speed_1e6_m_per_s": 0.36, "states_of_both_spins_at_fermi_level_per_eV_per_atom": 0.98, "electron_phonon_coupling_lambda": 1.34, "transport_electron_phonon_coupling": 1.38, "phonon_energy_below_which_half_of_the_transport_coupling_lies_meV": 13, "phonon_energy_below_which_half_of_the_resistivity_at_77K_lies_meV": 12}, "structure": {"cell": {"a": 4.97}, "sites": [["Mo", "6c", 0.25, 0, 0.5], ["Os", "2a", 0, 0, 0]], "relaxed_in": "r²SCAN", "starting_structure": "a measured one from the Crystallography Open Database"}, "ground_state": {"method": "r²SCAN", "program": "dft", "energy_above_hull_meV_per_atom": 26, "magnetic_order": "none"}, "notes_on_the_results": {"notes": ["The values aren't for the structure given, but for the one to which it relaxes again in PBEsol without spin–orbit coupling, where its volume is 1.6% smaller.", "In μΩ cm, the resistivity is 1207 times the transport coupling, λ_tr, over the square of the plasma energy in eV, times 0.97 for how fully 300 K excites the phonons, and times 1.00 for the rest: the current favours the states that scatter least, and the bands change within kT of the Fermi level. The rise with temperature and the value at 77 K are by Ziman's formula, which at 77 K lay 10 to 80% above the full Boltzmann equation in our tests.", "The mean free path is so short that a real crystal's resistivity would begin to saturate, below the value given. The wire is a square one along an edge of the cubic cell, whose walls scatter every electron diffusely. Wires in other directions may differ: in our two tests on cubic metals, they gave up to 7% more in NiAl, and about twice as much in ReO₃.", "The mean free path isn't scaled to the converged plasma energy, and its convergence with the mesh for the Fermi surface wasn't checked. With an eighth of the points on the mesh for the Fermi surface, the resistivity comes out 1% lower, and the wire's differs by 1%. The full mesh's density of states is within 3% of the converged one. The phonons' own mesh wasn't refined. The phonons were calculated directly at none of the wavevectors that would double the primitive cell, so an instability there could be missed. Correcting the interpolated phonons on a finer mesh of k-points moves λ by an estimated 16%, so it is rougher than usual.", "Its λ is over 1.3, and one so large is often overstated. In our test, three compounds with one got about two to three times the λ that measurements give. The resistivity rises with λ."]}, "run_times": {"this_property": ["PBEsol single point, 2 runs (8 atoms): 4 s (5×5×5 k-mesh) and 6 s (686 k-points) on 4 vCPUs (Intel Xeon).", "PBEsol relaxation (8 atoms, 500 k-points, 5 steps): 8 s on 4 vCPUs (Intel Xeon).", "PBEsol+SOC DFPT electron–phonon coupling with its ground state, Boltzmann resistivity and Eliashberg equations (8 atoms, 6×6×6 k-mesh, 3×3×3 q-mesh, 18×18×18 fine k- and q-mesh): 22 min on 60 vCPUs (Intel Xeon).", "Together these used 23 vCPU-hours."]}}